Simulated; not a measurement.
{"series": "Core levels after a step on hydroxylated bixbyite In₂O₃(111), with 3.4 bridging OH per nm²: first GaL₃ binds at O–H and loses L as HL; and in this step H₂O replaces the grafted group's L with OH, releasing HL", "what_changes": "the ligand L", "about": "These values are gathered from the members' own records, and the series may have further members that aren't given here. A pair of members is compared in the methods that have both. The methods disagree on it if two put it in opposite orders, each by more than any stated margin, and it's otherwise too close to tell if one is within that margin. Signs are counted likewise. A percentage is null where the mean size is within the margin. Agreement between methods doesn't show that they're right.", "quantities": [{"quantity": "Ga 2p3/2 binding energy from the clean face's vacuum level, in eV", "methods_and_checks": ["Plane-wave PAW DFT in VASP 6.6.1, as the difference of total energies with and without a core hole, corrected on a surface for the hole's periodic images. Each functional takes the same structure, which r²SCAN+rVV10 in our DFT code relaxed, mostly from a learned potential's proposal. Each element's binding energies are tied to one measured line, so the functionals' agreement on their size shows little, and it's their changes between members that test them. The runs have a frozen core, and on our test molecules r²SCAN's 2p shifts of Al, Si, P and S were on average 6 to 7% larger than all-electron PySCF's, by up to 0.6 eV, and some metals' were off by as large a share or more. A small shift whose initial- and final-state parts nearly cancel can be off by a larger one. A member with unlike atoms of an element gives the sort that its note names. Unless the quantity names an element, that atom can be of another element from one member to the next, as the one that binds comes first. Outside metals each face has its own zero, its vacuum level, so a change of binding energy between faces includes that of their potentials, and spectra wouldn't show it as it stands. Members can differ in their site and coverage, and their own records have the known errors."], "members": [{"member": "Et", "note": "2p3/2 of Ga in C2H6GaO, bonded to O and C, and to 2 O of the surface; its sort is unchecked against measurements", "r²SCAN": 1121.46, "HSE06": 1121.52, "PBEsol": 1121.35}, {"member": "Me", "note": "2p3/2 of Ga in CH4GaO, bonded to O and C, and to 2 O of the surface; its sort is unchecked against measurements", "r²SCAN": 1121.58, "HSE06": 1121.64, "PBEsol": 1121.47}], "agreement": {"margin": 0.1, "all methods": {"on_each_member's_sign": {"agree": 2, "disagree": 0}, "on_each_pair's_order": {"agree": 1, "disagree": 0}}, "HSE06 against r²SCAN": {"on_each_member's_sign": {"agree": 2, "disagree": 0}, "on_each_pair's_order": {"agree": 1, "disagree": 0}, "mean_difference": 0.06, "mean_absolute_difference_as_percent_of_the_mean_size": 0.0, "mean_absolute_difference_in_changes_between_members_as_percent_of_their_mean_size": 0.0}, "PBEsol against r²SCAN": {"on_each_member's_sign": {"agree": 2, "disagree": 0}, "on_each_pair's_order": {"agree": 1, "disagree": 0}, "mean_difference": -0.11, "mean_absolute_difference_as_percent_of_the_mean_size": 0.0, "mean_absolute_difference_in_changes_between_members_as_percent_of_their_mean_size": 0.0}}}, {"quantity": "O 1s binding energy from the clean face's vacuum level, in eV", "methods_and_checks": ["Plane-wave PAW DFT in VASP 6.6.1, as the difference of total energies with and without a core hole, corrected on a surface for the hole's periodic images. Each functional takes the same structure, which r²SCAN+rVV10 in our DFT code relaxed, mostly from a learned potential's proposal. Each element's binding energies are tied to one measured line, so the functionals' agreement on their size shows little, and it's their changes between members that test them. The runs have a frozen core, and on our test molecules r²SCAN's 2p shifts of Al, Si, P and S were on average 6 to 7% larger than all-electron PySCF's, by up to 0.6 eV, and some metals' were off by as large a share or more. A small shift whose initial- and final-state parts nearly cancel can be off by a larger one. A member with unlike atoms of an element gives the sort that its note names. Unless the quantity names an element, that atom can be of another element from one member to the next, as the one that binds comes first. Outside metals each face has its own zero, its vacuum level, so a change of binding energy between faces includes that of their potentials, and spectra wouldn't show it as it stands. Members can differ in their site and coverage, and their own records have the known errors."], "members": [{"member": "Et", "note": "1s of O in C2H6GaO, bonded to H and Ga; its sort is unchecked against measurements", "r²SCAN": 536.03, "HSE06": 535.98, "PBEsol": 536.08}, {"member": "Me", "note": "1s of O in CH4GaO, bonded to H and Ga; its sort is unchecked against measurements", "r²SCAN": 536.08, "HSE06": 536.04, "PBEsol": 536.14}], "agreement": {"margin": 0.1, "all methods": {"on_each_member's_sign": {"agree": 2, "disagree": 0}, "on_each_pair's_order": {"agree": 0, "disagree": 0, "too_close_to_tell": 1}}, "HSE06 against r²SCAN": {"on_each_member's_sign": {"agree": 2, "disagree": 0}, "on_each_pair's_order": {"agree": 0, "disagree": 0, "too_close_to_tell": 1}, "mean_difference": -0.045, "mean_absolute_difference_as_percent_of_the_mean_size": 0.0, "mean_absolute_difference_in_changes_between_members_as_percent_of_their_mean_size": null}, "PBEsol against r²SCAN": {"on_each_member's_sign": {"agree": 2, "disagree": 0}, "on_each_pair's_order": {"agree": 0, "disagree": 0, "too_close_to_tell": 1}, "mean_difference": 0.055, "mean_absolute_difference_as_percent_of_the_mean_size": 0.0, "mean_absolute_difference_in_changes_between_members_as_percent_of_their_mean_size": null}}}, {"quantity": "C 1s binding energy from the clean face's vacuum level, in eV", "methods_and_checks": ["Plane-wave PAW DFT in VASP 6.6.1, as the difference of total energies with and without a core hole, corrected on a surface for the hole's periodic images. Each functional takes the same structure, which r²SCAN+rVV10 in our DFT code relaxed, mostly from a learned potential's proposal. Each element's binding energies are tied to one measured line, so the functionals' agreement on their size shows little, and it's their changes between members that test them. The runs have a frozen core, and on our test molecules r²SCAN's 2p shifts of Al, Si, P and S were on average 6 to 7% larger than all-electron PySCF's, by up to 0.6 eV, and some metals' were off by as large a share or more. A small shift whose initial- and final-state parts nearly cancel can be off by a larger one. A member with unlike atoms of an element gives the sort that its note names. Unless the quantity names an element, that atom can be of another element from one member to the next, as the one that binds comes first. Outside metals each face has its own zero, its vacuum level, so a change of binding energy between faces includes that of their potentials, and spectra wouldn't show it as it stands. Members can differ in their site and coverage, and their own records have the known errors."], "members": [{"member": "Et", "note": "1s of C in C2H6GaO, bonded to 2 H, C and Ga; its sort is unchecked against measurements", "r²SCAN": 288.42, "HSE06": 288.45, "PBEsol": 288.54}, {"member": "Me", "note": "1s of C in CH4GaO, bonded to 3 H and Ga; its sort is unchecked against measurements", "r²SCAN": 288.42, "HSE06": 288.44, "PBEsol": 288.5}], "agreement": {"margin": 0.1, "all methods": {"on_each_member's_sign": {"agree": 2, "disagree": 0}, "on_each_pair's_order": {"agree": 0, "disagree": 0, "too_close_to_tell": 1}}, "HSE06 against r²SCAN": {"on_each_member's_sign": {"agree": 2, "disagree": 0}, "on_each_pair's_order": {"agree": 0, "disagree": 0, "too_close_to_tell": 1}, "mean_difference": 0.025, "mean_absolute_difference_as_percent_of_the_mean_size": 0.0, "mean_absolute_difference_in_changes_between_members_as_percent_of_their_mean_size": null}, "PBEsol against r²SCAN": {"on_each_member's_sign": {"agree": 2, "disagree": 0}, "on_each_pair's_order": {"agree": 0, "disagree": 0, "too_close_to_tell": 1}, "mean_difference": 0.1, "mean_absolute_difference_as_percent_of_the_mean_size": 0.0, "mean_absolute_difference_in_changes_between_members_as_percent_of_their_mean_size": null}}}, {"quantity": "shift from the substrate's own line, of a surface atom that the species has changed, in eV", "methods_and_checks": ["Plane-wave PAW DFT in VASP 6.6.1, as the difference of total energies with and without a core hole, corrected on a surface for the hole's periodic images. Each functional takes the same structure, which r²SCAN+rVV10 in our DFT code relaxed, mostly from a learned potential's proposal. Each element's binding energies are tied to one measured line, so the functionals' agreement on their size shows little, and it's their changes between members that test them. The runs have a frozen core, and on our test molecules r²SCAN's 2p shifts of Al, Si, P and S were on average 6 to 7% larger than all-electron PySCF's, by up to 0.6 eV, and some metals' were off by as large a share or more. A small shift whose initial- and final-state parts nearly cancel can be off by a larger one. A member with unlike atoms of an element gives the sort that its note names. Unless the quantity names an element, that atom can be of another element from one member to the next, as the one that binds comes first. Outside metals each face has its own zero, its vacuum level, so a change of binding energy between faces includes that of their potentials, and spectra wouldn't show it as it stands. Members can differ in their site and coverage, and their own records have the known errors."], "members": [{"member": "Et", "note": "1s of surface O bonded to 3 In, and to Ga of the species; its sort is unchecked against measurements", "r²SCAN": 0.49, "HSE06": 0.49, "PBEsol": 0.47}, {"member": "Me", "note": "1s of surface O bonded to 3 In, and to Ga of the species; its sort is unchecked against measurements", "r²SCAN": 0.51, "HSE06": 0.51, "PBEsol": 0.5}], "agreement": {"margin": 0.1, "all methods": {"on_each_member's_sign": {"agree": 2, "disagree": 0}, "on_each_pair's_order": {"agree": 0, "disagree": 0, "too_close_to_tell": 1}}, "HSE06 against r²SCAN": {"on_each_member's_sign": {"agree": 2, "disagree": 0}, "on_each_pair's_order": {"agree": 0, "disagree": 0, "too_close_to_tell": 1}, "mean_difference": 0.0, "mean_absolute_difference_as_percent_of_the_mean_size": 0.0, "mean_absolute_difference_in_changes_between_members_as_percent_of_their_mean_size": null}, "PBEsol against r²SCAN": {"on_each_member's_sign": {"agree": 2, "disagree": 0}, "on_each_pair's_order": {"agree": 0, "disagree": 0, "too_close_to_tell": 1}, "mean_difference": -0.015, "mean_absolute_difference_as_percent_of_the_mean_size": 3.0, "mean_absolute_difference_in_changes_between_members_as_percent_of_their_mean_size": null}}}]}